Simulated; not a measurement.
{"formula": "HfTa2Se4S2", "space_group": "Pm", "property": "orbital make-up of the electronic states", "method": {"name": "r²SCAN+rVV10, with Löwdin's projections of the states", "program": "our DFT code", "known_error": "In our tests on 61 crystals, our DFT code and VASP agreed within 0.05 eV on a centre and 1 point on a share nine times in ten, but another choice of orbitals often changes a share by 10 to 60% of itself, and typically moves a centre by 0.1 eV, or by 0.3 for an early metal's d and 0.7 for a metal's p."}, "notes": ["Our DFT code projects the states on free atoms' orbitals, made orthogonal by Löwdin's method, and our own script averages over energy, so counts and shares are approximate.", "A shell's centre is the mean energy of the middle 80% of its filled states, over all its element's atoms, and its marks are the means around their 10% and 90% points. Its count includes its share of the bonds, so a formally empty shell has one too.", "Energies are from the Fermi level, and states are counted down to −17 eV. A shell may have gaps between its marks, so its centre is a mean and needn't be a level. Weight in a distant band can pull a mark far out, and the centre too.", "Densities of states are of both spins, and are converged to about 5%, except beside narrow peaks and in dips. Those at the Fermi level are averaged over about 0.1 eV, so beside a steep edge they take in its tail.", "The rest of the states lies in shells that aren't named, such as most elements' outer s, or in no orbital, as between the atoms. Most metals' empty p shells aren't projected on, so their neighbours' counts and shares take in part of that weight.", "These states are calculated without spin–orbit coupling, which would split Hf 5d, Se 4p and Ta 5d.", "The remaining notes are on the crystal's structure and ground state.", "The magnetic orders were compared without spin–orbit coupling, which is strong on Ta, and can change which is lowest."], "caution": "The crystal's structure or ground state is in some doubt; see the notes after the results.", "structure": {"cell": {"a": 6.014, "b": 3.478, "c": 19.351, "beta": 96.03}, "sites": [["Hf", "1a", 0, 0, 0], ["Hf", "1b", 0.5003, 0.5, 0.0008], ["Ta", "1a", 0.2203, 0, 0.6696], ["Ta", "1a", 0.7779, 0, 0.3304], ["Ta", "1b", 0.2805, 0.5, 0.3304], ["Ta", "1b", 0.7226, 0.5, 0.6696], ["Se", "1a", 0.0827, 0, 0.2446], ["Se", "1a", 0.1405, 0, 0.4163], ["Se", "1a", 0.8596, 0, 0.5829], ["Se", "1a", 0.9181, 0, 0.7561], ["Se", "1b", 0.3599, 0.5, 0.5836], ["Se", "1b", 0.418, 0.5, 0.7554], ["Se", "1b", 0.5826, 0.5, 0.2438], ["Se", "1b", 0.641, 0.5, 0.4171], ["S", "1a", 0.6388, 0, 0.919], ["S", "1a", 0.6947, 0, 0.0819], ["S", "1b", 0.1398, 0.5, 0.9187], ["S", "1b", 0.1936, 0.5, 0.0816]], "relaxed_in": "r²SCAN+rVV10", "starting_structure": "a calculated one from the Alexandria database"}, "values": {"filled_shells": {"Hf 5d": {"electrons_per_atom": 2.7, "centre_eV": null, "lower_mark_eV": null, "upper_mark_eV": -2.2}, "Ta 5d": {"electrons_per_atom": 3.8, "centre_eV": null, "lower_mark_eV": null, "upper_mark_eV": -0.4}, "Se 4p": {"electrons_per_atom": 4.3, "centre_eV": -2.99, "lower_mark_eV": -5.1, "upper_mark_eV": -1.2}, "S 3p": {"electrons_per_atom": 4.5, "centre_eV": -3.27, "lower_mark_eV": -5.2, "upper_mark_eV": -1.6}}, "states_at_the_fermi_level_per_eV_per_atom": 0.21, "mean_states_per_eV_per_atom_in_ranges_from_the_fermi_level": {"−1.5 to 0 eV": 0.42, "−0.3 to 0 eV": 0.35, "0 to 0.3 eV": 0.4, "0 to 1.5 eV": 0.29}, "shares_at_the_fermi_level_percent": {"Ta 5d": 37, "Hf 5d": 35, "Se 4p": 10, "S 3p": 10, "the rest": 8}, "states_at_the_fermi_level_per_eV_per_atom_of_its_element": {"Hf 5d": 0.64, "Ta 5d": 0.35, "Se 4p": 0.047, "S 3p": 0.089}}, "ground_state": {"method": "r²SCAN+rVV10", "program": "our DFT code", "energy_above_hull_meV_per_atom": 87, "magnetic_order": "antiferromagnetic"}, "notes_on_the_results": {"notes": ["Part of Hf 5d lies far down, among the s bands, which pull its lower mark down to −12.3 eV, and can pull its centre too, which comes out at −4.59 eV, so neither is given as a value.", "Part of Ta 5d lies far down, among the s bands, which pull its lower mark down to −8.5 eV, and can pull its centre too, which comes out at −2.86 eV, so neither is given as a value.", "Within 1.5 eV of the Fermi level the density of states, per eV and atom and averaged over about 0.1 eV, is highest (1.17) at the lower end of that range. Within 1.5 eV of the Fermi level it is lowest (0.027) at the upper end of that range.", "The remaining notes are on the crystal's structure and ground state.", "The crystal's structure is within 0.1 Å of space group R3m.", "The crystal's relaxation began in space group P3m1 with 9 atoms in the primitive cell, and didn't keep that symmetry.", "DFT often gives a metal weak moments that the real one lacks, so this one's may not be real.", "Against the structure on which the magnetic orders were first compared, the lowest one's relaxation strains the crystal by up to 5.6% and shifts atoms by up to 0.84 Å."]}, "run_times": {"this_property": ["Our DFT code, r²SCAN+rVV10 single point with density of states (36 atoms, 90 k-points, 456-point k-mesh for the density of states, spin-polarised): 24 min on 16 vCPUs (AMD EPYC)."]}}